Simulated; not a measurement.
{"formula": "LiNbTeO6", "space_group": "R3", "property": "electric field gradients and quadrupole couplings", "method": {"name": "r²SCAN", "program": "dft", "known_error": "In our tests on 74 crystals, 83 quadrupole couplings of various elements lay typically 10% from the measured ones, and within 25% four times in five, though small ones can be far off."}, "notes": ["The gradients are for atoms at rest. Vzz is the tensor's principal value of largest size. A coupling is the size of eQVzz/h, for the isotope's tabulated quadrupole moment Q (Stone, IAEA, INDC(NDS)-0833, 2021). A site's number counts its element's sites in the structure's order.", "Spin–orbit coupling is left out, which can move the gradients at and beside Te. In our tests it moved some heavy elements' by next to nothing, and Bi's in Bi₂Se₃ by over half.", "The remaining notes are on the crystal's structure and ground state.", "The gap in r²SCAN is typically 20 to 30% too narrow, by our tests."], "values": {"sites": {"Li": {"Vzz_1e21_V_per_m2": 0.133, "asymmetry": 0.0, "isotope": "7Li", "quadrupole_coupling_size_MHz": 0.129, "highest_NQR_line_MHz": 0.065}, "Nb": {"Vzz_1e21_V_per_m2": -0.44, "asymmetry": 0.0, "Vzz_axis": "along c", "isotope": "93Nb", "quadrupole_coupling_size_MHz": 3.38, "highest_NQR_line_MHz": 0.564}, "Te": {"Vzz_1e21_V_per_m2": -1.12, "asymmetry": 0.0}, "O1": {"Vzz_1e21_V_per_m2": 10.3, "asymmetry": 0.17, "isotope": "17O", "quadrupole_coupling_size_MHz": 6.4, "highest_NQR_line_MHz": 1.91}, "O2": {"Vzz_1e21_V_per_m2": 12.4, "asymmetry": 0.21, "isotope": "17O", "quadrupole_coupling_size_MHz": 7.68, "highest_NQR_line_MHz": 2.28}}}, "structure": {"cell": {"a": 5.124, "c": 13.467}, "sites": [["Li", "3a", 0, 0, 0], ["Nb", "3a", 0, 0, 0.2793], ["Te", "3a", 0, 0, 0.7802], ["O", "9b", 0.0138, 0.4075, 0.5365], ["O", "9b", 0.0444, 0.705, 0.3696]], "relaxed_in": "r²SCAN", "starting_structure": "a calculated one, made by putting other elements into a structure from the Materials Project or the Crystallography Open Database and relaxing it with the learned potential PET-OMat"}, "ground_state": {"method": "r²SCAN", "program": "dft", "energy_above_hull_meV_per_atom": 0, "magnetic_order": "none"}, "notes_on_the_results": {"notes": ["By Löwdin's projections, Nb's d orbitals hold 2.98 electrons, and dxy + dx²−y² − (dxz + dyz)/2 − dz² is −0.01, with z along the axis of Vzz. These counts move charge from anions to cations, so they compare only between sites with like neighbours, and to about 0.03 electron. A positive imbalance makes Vzz more positive, but uneven p orbitals, which aren't counted, often outweigh it."]}, "run_times": {"this_property": ["r²SCAN single point with electric field gradients (9 atoms, 432 k-points): 18 s on 4 vCPUs (Intel Xeon).", "r²SCAN single point (9 atoms, 432 k-points): 25 s on 4 vCPUs (Intel Xeon).", "Together these used 2.9 vCPU-minutes."]}}